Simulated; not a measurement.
{"subject": "Segregation of Ag in place of Cu to the (112)[1-10] symmetric tilt boundary of CuAl2 (θ phase)", "series": ["Guests in place of Cu at the (112)[1-10] symmetric tilt boundary of CuAl2 (θ phase), in which the guest changes", "Ag in place of Cu at the grain boundaries of CuAl2 (θ phase), in which the boundary changes"], "method": "Plane-wave PAW r²SCAN, at a cutoff of 450 eV, with no spin–orbit coupling, zero-point energy or entropy. The periodic cell has 138 sites and one guest for every 0.83 nm² of the boundary, 9.8 Å from its images. Its size is fixed, and its second boundary, whose atoms are held, is 12.1 Å away. The learned potential PET-MAD proposed forms at the boundary from 61 starts. r²SCAN relaxed 10 of those forms, mostly the likeliest to be lowest. The perfect crystal, in a cell of 96 sites, was searched likewise. Throughout, the perfect crystal included, the guest replaces one Cu atom. It may prefer another sort of site, which isn't compared here. A guest beside a vacancy wasn't tried, and a large one may lie lower there. Relaxations ran to 0.015 eV/Å, looser than the program's default, on 6 k-points with a Gaussian smearing of 0.25 eV. Each energy is a single point on 31 k-points, at a smearing of 0.15 eV, with a search for lower electronic states, extrapolated to no smearing. In those the program solves a few k-points and interpolates to the rest, which isn't its default, and the search's trials take a coarser mesh. The other cells' meshes are about as dense. The other methods are such single points on r²SCAN's lowest structures, scaled to their own volume of CuAl2: PBEsol (360 eV, lengths × 1.0011) and RPBE (360 eV, lengths × 1.0199). Neighbours are an element's atoms up to 1.25 times as far as its nearest. A Bader charge is left out where the program warned that the basins are ill-defined. A segregation energy is a form's energy less that of the guest's lowest form in the perfect crystal, so a negative one means that the boundary binds it. Whether the guest would dissolve or precipitate isn't tested.", "known_errors": "In our tests on 6 cases in conducting compounds, twice the area moved the lowest segregation energy by 0.03 eV on average (3% of the mean size, and at most 0.05 eV), and the change in the work of separation by 0.02 eV on average (2% of the mean size, and at most 0.03 eV). Harder searches on other potentials found a form over 0.05 eV lower, in the bulk or at the boundary, in 1 of 20 random cases, and on the faces in 1 of 20. The wider cells were of NiAl, RuAl and TiN, the searches were in those, ZrN and TaN, and neither had a silicide or an antisite.", "lab_check": "Too few measurements could be compared to pass or fail our segregation energies in conducting compounds. Against the only one, a loosely measured free energy in NiAl, r²SCAN bound the guest too strongly, by 438% of the measured size.", "clean_boundary": {"method": "r²SCAN", "crystal": "θ phase", "disorientation_deg": 59.03, "energy_J_m2": 0.232, "excess_volume_A": 0.06, "work_of_separation_J_m2": 2.27, "roomiest_hole_radius_A": 2.33, "roomiest_hole_radius_in_the_bulk_A": 1.85, "repeat_in_coincidence_cells": 2, "found_by": "A search of 14,672 trials on interatomic potentials, ranked by the learned PET-MAD, varied the grains' slide, the boundary's number of atoms and its repeat, at the crystal's composition. r²SCAN relaxed the lowest candidates, and this is the lowest of those that ended soundly, or the simplest that ties with it."}, "in_the_perfect_crystal": [{"form": "in place of Cu", "r²SCAN": {"site_without_the_guest": {"neighbours": "2 Cu at a mean 2.40 Å and 8 Al at a mean 2.56 Å", "Voronoi_volume_A3": 12.1}, "guest_to_neighbours_A": {"Cu": [2.46, 2.46], "Al": [2.65, 2.65, 2.65, 2.65, 2.65, 2.65, 2.65, 2.65]}, "guest_Voronoi_volume_A3": 13.4, "largest_move_of_the_host_A": 0.1, "guest_Bader_charge_e": -2.2}}], "at_the_boundary": [{"form": "in place of Cu, on the plane (the roomiest site)", "such_places_per_nm2": 1.21, "r²SCAN": {"site_without_the_guest": {"neighbours": "9 Al at a mean 2.68 Å and 2 Cu at a mean 2.70 Å", "Voronoi_volume_A3": 13.9}, "guest_to_neighbours_A": {"Al": [2.5, 2.66, 2.68, 2.7, 2.74, 2.77, 2.9, 2.91, 2.92], "Cu": [2.6, 2.88]}, "guest_Voronoi_volume_A3": 15.2, "largest_move_of_the_host_A": 0.13, "segregation_energy_eV": -0.44}}, {"form": "in place of Cu, on the plane", "such_places_per_nm2": 1.21, "r²SCAN": {"site_without_the_guest": {"neighbours": "7 Al at a mean 2.59 Å and 2 Cu at a mean 2.60 Å", "Voronoi_volume_A3": 13.8}, "guest_to_neighbours_A": {"Al": [2.51, 2.62, 2.68, 2.7, 2.73, 2.77, 2.84, 3.03], "Cu": [2.6, 2.82]}, "guest_Voronoi_volume_A3": 15.2, "largest_move_of_the_host_A": 0.22, "guest_Bader_charge_e": -1.45, "segregation_energy_eV": -0.41}}, {"form": "in place of Cu, 1.9 Å from the plane", "such_places_per_nm2": 1.21, "r²SCAN": {"site_without_the_guest": {"neighbours": "8 Al at a mean 2.58 Å and 2 Cu at a mean 2.70 Å", "Voronoi_volume_A3": 13.3}, "guest_to_neighbours_A": {"Al": [2.58, 2.58, 2.63, 2.69, 2.73, 2.73, 2.74, 2.81, 3.01], "Cu": [2.64, 2.86]}, "guest_Voronoi_volume_A3": 14.9, "largest_move_of_the_host_A": 0.24, "guest_Bader_charge_e": -1.97, "segregation_energy_eV": -0.37}}, {"form": "in place of Cu, 1.5 Å from the plane", "such_places_per_nm2": 1.21, "r²SCAN": {"site_without_the_guest": {"neighbours": "8 Al at a mean 2.59 Å and 2 Cu at a mean 2.62 Å", "Voronoi_volume_A3": 13.1}, "guest_to_neighbours_A": {"Al": [2.53, 2.56, 2.61, 2.69, 2.73, 2.75, 2.79, 2.82, 3.09], "Cu": [2.61, 2.73]}, "guest_Voronoi_volume_A3": 14.4, "largest_move_of_the_host_A": 0.16, "segregation_energy_eV": -0.32}}, {"form": "in place of Cu, 1.9 Å from the plane", "such_places_per_nm2": 1.21, "r²SCAN": {"site_without_the_guest": {"neighbours": "9 Al at a mean 2.63 Å and 2 Cu at a mean 2.62 Å", "Voronoi_volume_A3": 13.0}, "guest_to_neighbours_A": {"Al": [2.58, 2.61, 2.62, 2.63, 2.68, 2.71, 2.77, 2.82, 2.96], "Cu": [2.63, 2.77]}, "guest_Voronoi_volume_A3": 14.4, "largest_move_of_the_host_A": 0.18, "segregation_energy_eV": -0.31}}, {"form": "in place of Cu, 0.2 Å from the plane", "such_places_per_nm2": 1.21, "r²SCAN": {"site_without_the_guest": {"neighbours": "7 Al at a mean 2.52 Å and 3 Cu at a mean 2.75 Å", "Voronoi_volume_A3": 13.1}, "guest_to_neighbours_A": {"Al": [2.46, 2.56, 2.57, 2.64, 2.68, 2.7, 2.77], "Cu": [2.59, 2.76, 3.05]}, "guest_Voronoi_volume_A3": 14.6, "largest_move_of_the_host_A": 0.27, "segregation_energy_eV": -0.26}}, {"form": "in place of Cu, 1.6 Å from the plane (the tightest site)", "such_places_per_nm2": 1.21, "r²SCAN": {"site_without_the_guest": {"neighbours": "8 Al at a mean 2.55 Å and 2 Cu at a mean 2.48 Å", "Voronoi_volume_A3": 12.3}, "guest_to_neighbours_A": {"Al": [2.5, 2.53, 2.65, 2.65, 2.67, 2.71, 2.72, 2.73], "Cu": [2.57, 2.59]}, "guest_Voronoi_volume_A3": 13.9, "largest_move_of_the_host_A": 0.19, "segregation_energy_eV": -0.14}}], "lowest_form": {"segregation_energy_eV": {"r²SCAN": -0.44, "PBEsol": -0.38, "RPBE": -0.37}, "agreement": "The methods agree on the sign. In r²SCAN, PBEsol and RPBE the boundary binds the guest. They span 0.07 eV, or 16% of the largest."}, "cohesion": {"method": "The cell is parted at the weakest cut that was found for the clean boundary (others may be as weak) by 13 Å of vacuum, with a dipole correction, and relaxed. The change in the work of separation is the guest's energy on the faces less that in its lowest form at the boundary (Rice and Wang's measure), so a positive one strengthens it and a negative one embrittles it. This is ideal brittle parting, with no plasticity, and it matters only as far as the guest gathers there. r²SCAN relaxed 6 of the potential's forms on the faces.", "lab_check": "Too few measurements could be compared to pass or fail our changes to cohesion in conducting compounds. r²SCAN had the right sign for 0 of 2 guests that mechanical tests find to strengthen NiAl's boundaries, or for 2 of 2 with the guest left where the cut finds it. No other compound was checked.", "doubts": ["Some of these results are doubtful; see the notes after them."], "with_the_guest_in_its_lowest_form_on_or_just_under_either_face": {"form": "in place of Cu, 0.1 Å beneath the outermost plane of a face that ends in Al", "r²SCAN": {"site_without_the_guest": {"neighbours": "5 Al at a mean 2.45 Å and 2 Cu at a mean 2.58 Å"}, "guest_off_that_site_A": 0.49, "guest_to_neighbours_A": {"Al": [2.47, 2.51, 2.52, 2.69, 2.99], "Cu": [2.78, 2.79]}, "largest_move_of_the_host_A": 0.19, "guest_Bader_charge_e": -1.34, "change_in_work_function_eV": 0.05, "segregation_energy_eV": -0.77}, "change_in_work_of_separation_eV_per_guest": {"r²SCAN": -0.33, "PBEsol": -0.26, "RPBE": -0.32}, "at_this_coverage": {"r²SCAN": {"J_m2": -0.06, "percent_of_the_clean_work": -2.8}}, "agreement": "The methods agree on the sign. In r²SCAN, PBEsol and RPBE it lowers the work of separation of the boundary. They span 0.07 eV, or 21% of the largest."}, "with_the_guest_left_where_that_cut_finds_it": {"form": "in place of Cu, 0.3 Å beneath the outermost plane of a face that ends in Al", "r²SCAN": {"site_without_the_guest": {"neighbours": "6 Al at a mean 2.54 Å and 2 Cu at a mean 2.65 Å"}, "guest_off_that_site_A": 0.32, "guest_to_neighbours_A": {"Al": [2.47, 2.58, 2.59, 2.62, 2.67], "Cu": [2.78, 2.83]}, "largest_move_of_the_host_A": 0.17, "guest_Bader_charge_e": -1.58, "change_in_work_function_eV": 0.03, "segregation_energy_eV": -0.74}, "change_in_work_of_separation_eV_per_guest": {"r²SCAN": -0.3, "PBEsol": -0.25, "RPBE": -0.28}, "at_this_coverage": {"r²SCAN": {"J_m2": -0.06, "percent_of_the_clean_work": -2.6}}, "agreement": "The methods agree on the sign. In r²SCAN, PBEsol and RPBE it lowers the work of this parting, which isn't the easiest. They span 0.05 eV, or 17% of the largest."}, "notes_on_the_results": {"doubts": ["So its faces are metastable, and the value of a guest that disturbs them is unsure by up to about 0.7 eV."]}}, "structure": {"about": "The lowest form at the boundary, relaxed in r²SCAN, in Å, from the guest outwards. The boundary is normal to z.", "cell": [[8.487, 4.875, 0.0], [0.0, 9.75, 0.0], [0.0, 0.0, 24.134]], "atoms": "Ag 0.00 0.00 0.00; Al 0.77 0.82 -2.24; Cu -0.74 -1.72 1.81; Al 2.64 -0.33 -0.12; Al -1.51 0.87 2.03; Al -0.64 -2.57 -0.53; Al -0.71 2.58 -0.62; Al 1.54 2.09 0.97; Cu 1.44 -1.74 -1.79; Al -2.78 -0.74 0.37; Al 1.40 -0.38 2.52; Al -2.09 0.62 -1.94; Al 1.48 -2.92 1.17; Cu -0.72 3.19 1.75; Cu -2.76 -1.84 -1.84; Al -0.62 -1.88 -3.33; Cu 1.46 3.19 -1.77; Cu -0.71 -0.49 3.94; Al 3.56 1.90 -1.32; Cu 3.55 -1.70 1.69; Cu -2.93 -3.18 0.28; Cu 1.50 -0.61 -4.04; Al 0.09 1.98 3.93; Cu -2.78 3.01 -1.86; Al 3.59 -0.55 -2.67; Al -0.62 3.03 -3.38; Al -2.81 -1.78 3.24; Al -4.21 0.84 1.91; Al 4.19 0.74 1.99; Al 0.75 -4.15 -2.12; Al -1.35 -4.12 1.93; Al -0.63 0.67 -4.68; Cu 0.37 4.77 0.17; Cu -2.74 -0.62 -3.98; Al 0.07 -2.90 3.94; Al 2.34 1.92 -4.09; Cu 3.68 3.15 1.68; Al 2.75 1.96 3.91; Al -2.12 -4.33 -1.89; Al 1.43 4.41 2.53; Cu 3.51 -0.55 3.92; Al -2.83 3.14 3.19; Al 2.78 4.52 -0.13; Al -2.84 0.79 4.59; Al 2.29 -2.98 -4.04; Al 1.40 -0.59 5.35; Al 2.74 -2.94 3.90; Al -3.54 1.84 -4.00; Cu -0.71 4.36 3.94; Cu 1.51 4.29 -4.04; Al -3.50 -3.04 -3.98; Cu -0.72 0.71 6.03; Al -0.62 -4.19 -4.69; Cu 1.50 0.60 -6.11; Al 3.61 4.47 -2.67; Al 0.73 -1.83 -6.12; Al -1.48 -1.74 6.01; Al -2.88 -5.85 0.41; Al 3.61 -0.67 -5.46; Al -1.98 -1.86 -6.07; Cu -2.75 0.58 -6.07; Al -2.84 -4.11 4.58; Cu 3.54 4.35 3.87; Al 0.73 3.05 -6.11; Al -1.48 3.13 6.01; Cu 3.53 0.67 5.98; Al 1.41 4.29 5.33; Al 1.41 1.95 6.64; Al -1.98 3.02 -6.07; Cu -2.75 -5.49 -3.98; Cu -0.72 -4.18 6.01; Al 1.41 -2.93 6.63; Al -4.20 -1.77 5.98; Al -0.62 0.50 -7.51; Al 3.62 4.21 -5.45; Al 3.64 6.89 -0.96; Al 3.63 1.86 -6.75; Cu -2.74 -4.30 -6.07; Al -2.84 0.62 7.41; Al 0.06 -0.55 8.11; Cu -0.71 1.90 8.11; Cu 1.50 5.49 -6.13; Al 2.72 -0.63 8.04; Cu 1.52 1.82 -8.18; Al 2.28 -0.68 -8.19; Cu -0.71 -2.97 8.09; Al -0.62 -4.38 -7.51; Cu -2.75 1.78 -8.14; Cu 3.52 5.54 5.96; Al -3.54 -0.70 -8.14; Cu 1.48 -3.07 -8.23; Cu 3.52 1.87 8.06; Al -2.84 -4.26 7.42; Al -0.65 -1.82 -8.88; Cu -2.74 -3.10 -8.15; Al 0.07 4.32 8.09; Al -2.84 -1.73 8.72; Al -0.63 3.02 -8.89; Al 2.28 4.22 -8.20; Al 2.73 4.26 8.04; Al -2.85 3.14 8.73; Al 1.42 1.81 9.44; Al -4.18 -6.65 5.99; Al 1.41 -3.17 9.42; Al 0.85 0.54 -10.12; Al 3.61 6.74 -6.75; Al -1.37 0.73 10.21; Al -2.13 0.51 -10.13; Al 3.64 1.64 -9.58; Cu -0.69 -1.75 10.22; Al -3.55 -5.58 -8.15; Cu 1.36 -1.87 -10.42; Cu -0.70 3.15 10.22; Al 4.24 0.51 9.95; Al -4.22 0.54 9.96; Cu -2.73 -1.93 -10.32; Cu 1.47 2.98 -10.40; Al 1.46 -0.63 10.85; Al -1.43 -4.19 10.12; Cu -2.74 2.95 -10.31; Cu 3.52 6.74 8.06; Cu 3.59 -1.89 10.32; Al 0.71 -4.44 -10.17; Al -2.04 -4.46 -10.12; Cu 3.59 3.02 10.28; Al 3.53 -0.76 -11.10; Cu -0.58 -0.45 -11.75; Al -2.83 -1.14 11.49; Al -0.60 2.24 -11.66; Al 1.38 4.13 11.12; Al -0.71 -2.90 -11.73; Al 3.60 6.62 -9.56; Al 3.56 4.19 -10.91; Al 2.49 1.62 11.97; Al 2.29 -3.26 11.95; Cu -3.77 1.38 -11.94; Cu -3.48 -3.59 -12.03; Al -2.74 -6.06 11.49"}, "run_times": ["relaxations with the learned potential PET-MAD, which propose the guest's sites, 3 runs (96 to 138 atoms): 85 to 306 s each on 16 vCPUs (AMD EPYC, Intel Xeon).", "r²SCAN relaxation, 22 runs (96 to 138 atoms): 70 to 1,221 s each on 8 vCPUs (AMD EPYC, AMD EPYC 9755, Intel Xeon).", "r²SCAN single point, with a search for lower electronic states, in the DFT code, 2 runs (96 atoms): 375 to 560 s each on 8 vCPUs (AMD EPYC).", "PBEsol stresses of the perfect crystal, for its lattice, in the DFT code (6 atoms): 51 s on 16 vCPUs (AMD EPYC).", "PBEsol single point, with a search for lower electronic states, in the DFT code, 2 runs (96 atoms): 139 to 158 s each on 8 vCPUs (AMD EPYC).", "RPBE stresses of the perfect crystal, for its lattice, in the DFT code (6 atoms): 49 s on 16 vCPUs (AMD EPYC).", "RPBE single point, with a search for lower electronic states, in the DFT code, 2 runs (96 atoms): 138 to 201 s each on 8 vCPUs (AMD EPYC, Intel Xeon).", "r²SCAN single point, with a search for lower electronic states, in the DFT code (138 atoms): 32 s on one H100.", "r²SCAN single point, with a search for lower electronic states, in the DFT code, 9 runs (138 atoms): 343 to 1,525 s each on 16 vCPUs (AMD EPYC, Intel Xeon).", "PBEsol single point, with a search for lower electronic states, in the DFT code (138 atoms): 154 s on 16 vCPUs (AMD EPYC).", "PBEsol single point, with a search for lower electronic states, in the DFT code, 3 runs (138 atoms): 16 to 24 s each on one H100.", "RPBE single point, with a search for lower electronic states, in the DFT code (138 atoms): 226 s on 16 vCPUs (AMD EPYC 9755).", "RPBE single point, with a search for lower electronic states, in the DFT code (138 atoms): 16 s on one H200.", "r²SCAN single point, with a search for lower electronic states, in the DFT code (138 atoms): 51 s on one H200.", "PBEsol single point, with a search for lower electronic states, in the DFT code (138 atoms): 28 s on one H200.", "RPBE single point, with a search for lower electronic states, in the DFT code, 3 runs (138 atoms): 21 to 23 s each on one H100."]}